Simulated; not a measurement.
{"formula": "Zr6Pt2C", "space_group": "P2_1/c", "property": "electric field gradients and quadrupole couplings", "method": {"name": "r²SCAN", "program": "dft", "known_error": "These runs use's own PAW data, which differ from the ground state's."}, "notes": ["The gradients are for atoms at rest. Vzz is the tensor's principal value of largest size. A coupling is the size of eQVzz/h, for the isotope's tabulated quadrupole moment Q (Stone, IAEA, INDC(NDS)-0833, 2021). A site's number counts its element's sites in the structure's order.", "Spin–orbit coupling is left out, which can move the gradients at and beside Pt. In our tests it moved some heavy elements' by next to nothing, and Bi's in Bi₂Se₃ by over half.", "We haven't compared a gradient at Pt with measurement, so the known error doesn't cover it."], "caution": "Some of these results are doubtful; see the notes after them.", "structure": {"cell": {"a": 6.044, "b": 6.515, "c": 10.79, "beta": 122.03}, "sites": [["Zr", "4e", 0.1185, 0.0168, 0.2414], ["Zr", "4e", 0.2364, 0.6969, 0.0529], ["Zr", "4e", 0.3603, 0.1882, 0.0555], ["Pt", "4e", 0.3089, 0.0927, 0.7561], ["C", "2a", 0, 0, 0]], "relaxed_in": "r²SCAN", "starting_structure": "a guess, made by putting other elements into a known structure and scaling its cell"}, "values": {"sites": {"Zr1": {"Vzz_1e21_V_per_m2": 8.61, "asymmetry": 0.46, "isotope": "91Zr", "quadrupole_coupling_size_MHz": 36.7, "highest_NQR_line_MHz": 10.6}, "Zr2": {"Vzz_1e21_V_per_m2": 7.19, "asymmetry": 0.96, "isotope": "91Zr", "quadrupole_coupling_size_MHz": 30.6, "highest_NQR_line_MHz": 8.14}, "Zr3": {"Vzz_1e21_V_per_m2": 4.23, "asymmetry": 0.7, "isotope": "91Zr", "quadrupole_coupling_size_MHz": 18.0, "highest_NQR_line_MHz": 5.0}, "Pt": {"Vzz_1e21_V_per_m2": 27.6, "asymmetry": 0.33, "Vzz_axis": "at 59° to its shortest bond (to Zr)"}, "C": {"Vzz_1e21_V_per_m2": -0.31, "asymmetry": 0.44}}}, "ground_state": {"method": "r²SCAN", "program": "dft", "energy_above_hull_meV_per_atom": 60, "magnetic_order": "none"}, "notes_on_the_results": {"notes": ["By Löwdin's projections in the DFT code, Pt's d orbitals hold 8.81 electrons, and dxy + dx²−y² − (dxz + dyz)/2 − dz² is −0.02, with z along the axis of Vzz. These counts move charge from anions to cations, so they compare only between sites with like neighbours, and to about 0.03 electron. A positive imbalance makes Vzz more positive, but uneven p orbitals, which aren't counted, often outweigh it.", "The gradient at Pt is what is left of large parts that cancel.", "At Zr1, Zr2, Zr3 and C, a coarser mesh of k-points may change the gradient by up to a quarter, or by 0.04 × 10²¹ V/m² where it is small.", "Where the asymmetry is near 1, Vzz's sign and axis say little."]}, "run_times": {"this_property": ["r²SCAN single point with electric field gradients (18 atoms, 560 k-points): 51 s on 16 vCPUs (Intel Xeon).", "r²SCAN single point with electric field gradients on a coarser k-mesh as a check (18 atoms, 240 k-points): 1.9 min on 4 vCPUs (Intel Xeon).", "r²SCAN single point (18 atoms, 240 k-points): 22 s on 16 vCPUs (AMD EPYC).", "Together these used 27 vCPU-minutes."]}}